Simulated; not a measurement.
{"material": "amorphous As₃₄Ge₁₅Te₅₁", "family": "chalcogenide glasses", "design": {"Ge": 15, "As": 34, "Sb": 0, "Si": 0, "Ga": 0, "chalcogens": {"Te": 100}}, "nominal_atomic_percent": {"As": 34, "Ge": 15, "Te": 51.0}, "method": "A learned potential (a NEP fitted to r²SCAN-D3) cooled 16 melts of about 400 atoms from 1400 K at 0.5 K/ps in LAMMPS. The melts were cooled under 0.1 GPa, which was then released. The densities and neighbours are the potential's, at 300 K, over the 16 that stayed amorphous. The mean coordination counts an atom's neighbours, which lie within 1.18 times the sum of the covalent radii. The neighbours are counted in the same way. The rest are means over small cells, which the potential quenched faster. r²SCAN-D3 in the DFT code relaxed the atoms without spin, in a cell whose volume the potential had set, and HSE06 was run on the result. A gap lies between a cell's highest filled and lowest empty levels at Γ. The gap without tail states leaves about four orbitals per hundred atoms out of each band. The formation energy is from the elements' crystals, with no correction. The quench is many orders of magnitude faster than any real melt's, and the glass has no hydrogen or pores, so a deposited film may be denser or lighter. This composition may crystallise or unmix when it is really melted. In tests r²SCAN-D3 lowered the potential's resting cells by 20 to 75 meV/atom, so the potential's structures are approximate.", "check_against_measurements": {"summary": "This method's density was compared with 44 bulk chalcogenide glasses. It was 5% low on average and 12% low at worst, and a change between any two was off by 4.4% (root mean square). Between like glasses of one series it did no better than keeping the volume of an atom constant. The error follows the composition, for a reason that is unchecked. Ge–As–Se glasses with at most 25% Ge and at least 60% Se were 6 to 10% too light and GeS₂ 12%, while selenides with 33 to 40% Ge were within 2%, glasses with Ga within about 3%, and tellurides 0 to 5% too light. The number density is the same quantity over the known mean mass, so it has the same errors. No deposited film was compared, and nor was any gap, formation energy or coordination number.", "properties": {"density": {"bar": "met", "least_change_taken_as_resolved": "13%"}, "number density": {"bar": "met", "least_change_taken_as_resolved": "13%"}}}, "density_g_per_cm3": {"mean": 5.18, "standard_error": 0.007}, "atoms_per_nm3": {"mean": 30.752, "standard_error": 0.042}, "mean_coordination": {"mean": 2.716, "standard_error": 0.005}, "formation_energy_ev_per_atom": {"mean": 0.087, "standard_error": 0.004}, "r2scan_gap_ev": {"mean": 0.547, "standard_error": 0.065}, "r2scan_gap_without_tail_states_ev": {"mean": 1.055, "standard_error": 0.026}, "hse06_gap_ev": {"mean": 0.819, "standard_error": 0.075}, "hse06_gap_without_tail_states_ev": {"mean": 1.401, "standard_error": 0.033}, "each_glass_density_g_per_cm3": [5.21, 5.176, 5.173, 5.124, 5.149, 5.197, 5.194, 5.221, 5.231, 5.169, 5.148, 5.161, 5.199, 5.157, 5.19, 5.185], "neighbours": {"As": {"As": {"number": 1.369, "distance_angstrom": 2.516}, "Ge": {"number": 0.452, "distance_angstrom": 2.492}, "Te": {"number": 1.223, "distance_angstrom": 2.67}}, "Ge": {"As": {"number": 1.025, "distance_angstrom": 2.492}, "Ge": {"number": 0.096, "distance_angstrom": 2.543}, "Te": {"number": 2.821, "distance_angstrom": 2.65}}, "Te": {"As": {"number": 0.816, "distance_angstrom": 2.67}, "Ge": {"number": 0.83, "distance_angstrom": 2.65}, "Te": {"number": 0.492, "distance_angstrom": 2.892}}}, "small_cells": {"asked": 6, "relaxed": 6, "with_hse06": 6, "whose_relaxation_ended_early": 0, "with_crystalline_order": 0}, "run_times": ["a learned potential's quench at 0.5 K/ps in LAMMPS, 4 melts to a run, 4 runs (400 atoms): 5,594 to 6,909 s each on 4 vCPUs (AMD EPYC).", "a learned potential's quench of 6 small cells in LAMMPS (82 atoms): 237 s on 4 vCPUs (AMD EPYC).", "r²SCAN-D3 relaxation, 6 runs (78 to 82 atoms): 139 to 292 s each on 16 vCPUs (AMD EPYC).", "r²SCAN-D3 single point, 6 runs (78 to 82 atoms): 9 to 36 s each on 16 vCPUs (AMD EPYC, Intel Xeon).", "HSE06 single point, 6 runs (78 to 82 atoms): 24 to 46 s each on 16 vCPUs (AMD EPYC, Intel Xeon)."]}